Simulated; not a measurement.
{"formula": "C17H13FN2OS", "space_group": "P-1", "property": "band gap", "method": {"name": "HSE06, without phonons or spin–orbit coupling, but for the values that name the coupling", "program": "dft", "known_error": ""}, "notes": ["HSE06's band edges were sought on its k-mesh, at points where the ground state's bands lie at or near their edges, and where its own levels pointed to a narrower gap. So a place that symmetry doesn't fix is usually taken from those bands, and is only rough.", "Coordinates of k are in the reciprocal axes of the conventional cell."], "caution": "The crystal's structure or ground state is in some doubt; see the notes after the results.", "values": {"band_gap_eV": 2.52, "gap_type": "indirect", "valence_top_at": "zone-boundary point k = (0, 0.5, 0.5)", "conduction_bottom_at": "zone-boundary point k = (0, 0, 0.5)", "least_direct_gap_eV": 2.62, "least_direct_gap_at": "near k = (0.14, 0.33, 0.42)", "band_gap_with_spin_orbit_eV": 2.52}, "structure": {"cell": {"a": 5.864, "b": 10.764, "c": 11.298, "alpha": 83.5, "beta": 77.25, "gamma": 76.36}, "sites": [["C", "2i", -0.0214, 0.0535, 0.1615], ["C", "2i", 0.1285, 0.1362, 0.6606], ["C", "2i", 0.0593, 0.9226, 0.3431], ["C", "2i", 0.107, 0.0206, 0.254], ["C", "2i", 0.1996, 1.0101, 0.8441], ["C", "2i", 0.1916, 0.6536, 0.0475], ["C", "2i", 0.2542, 0.1038, 0.7541], ["C", "2i", 0.2061, 0.8876, 0.4338], ["C", "2i", 0.2484, 0.5814, 0.6016], ["C", "2i", 0.2615, 0.6042, 0.9335], ["C", "2i", 0.2402, 0.78, 0.5079], ["C", "2i", 0.3331, 0.7226, 0.085], ["C", "2i", 0.3906, 0.309, 0.1038], ["C", "2i", 0.4068, 0.7573, 0.5927], ["C", "2i", 0.4719, 0.623, 0.855], ["C", "2i", 0.4545, 0.2588, 0.9907], ["C", "2i", 0.4498, 0.4292, 0.2687], ["H", "2i", 0.0141, 0.13, 0.094], ["H", "2i", 0.0282, 0.6378, 0.1082], ["H", "2i", 0.0429, 0.6457, 0.4715], ["H", "2i", 0.1848, 0.2026, 0.5869], ["H", "2i", 0.1526, 0.5502, 0.9035], ["H", "2i", 0.2988, 0.9835, 0.9169], ["H", "2i", 0.2447, 0.0704, 0.2594], ["H", "2i", 0.2781, 0.7619, 0.1737], ["H", "2i", 0.2676, 0.4198, 0.3093], ["H", "2i", 0.3137, 0.9545, 0.4425], ["H", "2i", 0.3982, 0.1509, 0.7549], ["H", "2i", 0.3391, 0.2068, 0.9636], ["H", "2i", 0.4567, 0.5302, 0.2626], ["O", "2i", 0.4661, 0.176, 0.3879], ["N", "2i", 0.1511, 0.6692, 0.5207], ["N", "2i", 0.3965, 0.6356, 0.648], ["S", "2i", 0.2025, 0.4338, 0.6382], ["F", "2i", 0.1829, 0.2923, 0.1768]], "relaxed_in": "r²SCAN+rVV10", "starting_structure": "a measured one from the Crystallography Open Database"}, "ground_state": {"method": "r²SCAN+rVV10", "program": "dft", "energy_above_hull_meV_per_atom": 225, "band_gap_eV": 1.93, "magnetic_order": "none"}, "notes_on_the_results": {"notes": ["Spin–orbit coupling doesn't change the gap in r²SCAN on this structure, and so is taken not to change HSE06's.", "The remaining notes are on the crystal's structure and ground state.", "The crystal's relaxation moved far from the starting structure.", "Its volume ends 8% smaller and its cell's a ends 9% shorter than in the measured structure from which it began. The calculation leaves out thermal and zero-point expansion."]}, "run_times": {"this_property": ["HSE06 single point with band energies (70 atoms, 16 k-points, bands at 5 k-points): 68 s on 32 vCPUs (Intel Xeon).", "r²SCAN single point, 2 runs (70 atoms): 10 s (16 k-points) and 16 s (72 k-points) on 16 vCPUs (AMD EPYC).", "r²SCAN single point with band energies, 3 runs (70 atoms, 16 k-points): from 10 s (bands at 15 k-points) to 22 s (bands at 67 k-points) on 16 vCPUs (AMD EPYC), summing to 53 s.", "r²SCAN+SOC single point with band energies (70 atoms, 16 k-points, with a search for the band edges over many further k-points): 25 s on 16 vCPUs (AMD EPYC).", "Together these used 64 vCPU-minutes.", "Of these, the runs added for a study of the band edges with spin–orbit coupling (methods run: r²SCAN, r²SCAN+SOC) used 28 vCPU-minutes.", "A calculation may also rest on runs that weren't added for it."]}}